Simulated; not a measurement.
{"formula": "AgAl3As2Te2", "space_group": "P-4m2", "property": "point defect", "of": {"defect": "Si on Al's site", "site": ["Al", "1d", 0, 0, 0.5]}, "method": {"name": "r²SCAN+rVV10 supercell at one k-point, searched from several starting structures in PBEsol, corrected for its size, and set against HSE06's band edges", "program": "VASP 6.6.1, with our DFT code for the band edges and the permittivity, and pydefect 0.10.1 for the correction"}, "notes": ["Only the nearest neighbours are listed, so longer bonds may be left out.", "The remaining notes are on the crystal's structure and ground state.", "r²SCAN+rVV10 puts Cu's and Ag's filled d levels too high, so such a compound's gap is typically 0.6 to 1.1 eV too narrow, and can close."], "caution": "Some of these results are doubtful; see the notes after them.", "structure": {"cell": {"a": 4.123, "c": 12.369}, "sites": [["Ag", "1a", 0, 0, 0], ["Al", "1d", 0, 0, 0.5], ["Al", "2f", 0.5, 0.5, 0.2775], ["As", "2g", 0, 0.5, 0.3886], ["Te", "2g", 0, 0.5, 0.8522]], "relaxed_in": "r²SCAN+rVV10", "starting_structure": "a calculated one, made by putting other elements into a structure from the Materials Project or the Crystallography Open Database and relaxing it with the learned potential PET-OMat"}, "values": {"host_band_gap_eV": 1.53, "stable_charges": null, "transition_levels": [{"charges": "+1/0", "above_valence_band_eV": null, "below_conduction_band_eV": null}, {"charges": "0/-1", "above_valence_band_eV": null, "below_conduction_band_eV": null}], "formation_energy_with_fermi_level_at_valence_band_top_eV": {"+1": 0.11, "0": null, "-1": 2.55}, "formation_energy_with_fermi_level_in_mid_gap_eV": null, "growth_for_these_energies": {"favours_the_defect": "most", "chemical_potentials_from_elements_at_0_K_eV": {"Si": 0.0, "Al": -0.99}, "in_equilibrium_with": ["the phases into which the crystal would decompose, in its place", "solid AlAs from the Materials Project", "solid SiAs (structure by analogy)"]}, "unpaired_electrons": {"+1": 0, "0": 1, "-1": 0}}, "ground_state": {"method": "r²SCAN+rVV10", "program": "our DFT code", "energy_above_hull_meV_per_atom": 32, "magnetic_order": "none"}, "notes_on_the_results": {"notes": ["Charges from +1 to −1 were calculated, in a supercell of 64 atoms whose images lie 11.7 Å apart. There, at one mean-value k-point, away from Γ, VASP relaxed twelve defect structures with PBEsol, and then, with r²SCAN+rVV10, the best at each charge that the defect held. A relaxation stops, often at its first step in the second functional, once it is predicted to gain under 4 meV more in the first or 8 meV in the second, and that gain is counted. One that runs out of steps may have up to 50 meV left. The size correction (after Kumagai and Oba) uses a static permittivity of 9.8. Of two sites it is on the one that is lowest at a charge of +1, by 0.11 eV in PBEsol. Its other charges were started only there, and on another site its levels may differ.", "Aligned by the mean electrostatic potential, HSE06's valence-band top lies 0.30 eV below r²SCAN+rVV10's, and its conduction-band bottom 0.13 eV above r²SCAN+rVV10's, whose gap is 1.10 eV with the supercell's settings. These values leave out spin–orbit coupling, which narrows the ground state's gap by 0.03 eV. Unless it is said below, a deep level stays put while those edges move, so its depth changes by that edge's shift.", "At a charge of +1, it has 4 As at 2.42 Å, where Al had 4 As at 2.48 Å. At a charge of −1, it has 3 As at 2.41 to 2.43 Å and 1 Al at 2.81 Å, where Al had 4 As at 2.48 Å (of which 1 As is now 3.73 Å away), and lies 1.4 Å off the site. At a charge of 0 the defect has the localised electron. 27% of its orbital is on one Si, with 39% in all on three As nearby. The Si's 4 bonds to As, of 2.42 Å, lengthen by 0.08 Å.", "These energies put the crystal 32 meV per atom above its competing phases of other formulas, so it is taken as level with them, which narrows the chemical potentials' range or fixes them.", "The following capture's numbers are only for information, and aren't settled, since the energy of one of its two charges isn't. At a charge of 0 the defect can capture a hole from the valence-band top, which frees 1.15 eV. The atoms then move, by 3.4 amu^½ Å in mass-weighted distance, and give 0.46 eV to phonons, so the emission peaks at 0.69 eV. Of that relaxation, 0.02 eV is the correction for the cell's size, mostly for the ions' polarisation beyond it. The motion and its forces are only those within the cell. By the forces that set off that motion, the phonons' mean energy is 31 meV, and so the Huang–Rhys factor is 15. That makes the band 0.28 eV wide at half its height in the cold, and 0.38 eV at 300 K. The two states' parabolas cross 0.26 eV up, which is the classical barrier to capture without light. Any error in HSE06's gap passes into these energies.", "At a charge of 0 the electron is loosely trapped. In our tests such ones came out up to 1.1 eV deeper than in HSE06, so that charge's energy and levels aren't settled. That charge may be the lowest in mid-gap, so the energy there isn't settled.", "These numbers aren't settled, and are only for information. The charges that came out stable are +1, 0 and −1. With the Fermi level at the valence-band top, the formation energy came out at 1.26 eV at a charge of 0. A localised carrier's energy is from an orbital of the distorted cell without it, and moves with its band edge from r²SCAN to HSE06. Counted from the valence-band top, the runs put the level (+1/0) at 1.15 eV and the level (0/−1) at 1.29 eV. In mid-gap the formation energy came out at 0.88 eV."], "on_the_method": {"known_error": "Twenty donors' levels were 0.15 eV from measured ones on average, but the seven deeper than 0.1 eV were 0.4 off and the worst 1.4; formation energies were 0.5 eV off for Schottky and Frenkel pairs, nearly all in halides, and a like calculation of neutral oxygen vacancies was 0.8 eV off."}}, "run_times": {"this_property": ["Our DFT code, r²SCAN single point, 2 runs (8 atoms): 10 s (50 k-points) and 10 s (243 k-points) on 4 vCPUs.", "Our DFT code, r²SCAN single point with band energies, 2 runs (8 atoms, 50 k-points): 9 s (bands at 10 k-points) and 12 s (bands at 42 k-points) on 4 vCPUs (AMD EPYC).", "Our DFT code, HSE06 single point with band energies (8 atoms, 147 k-points, bands at 3 k-points): 1.8 min on 16 vCPUs (AMD EPYC).", "Our DFT code, r²SCAN single point with band energies (8 atoms, 147 k-points, bands at 4 k-points): 8 s on 4 vCPUs (AMD EPYC).", "Our DFT code, r²SCAN DFPT Γ-point phonons, permittivity and Born charges with their ground state (8 atoms, 128 k-points, 432-point k-mesh for the density and further k-points of its own for the field's response): 54 s on 16 vCPUs (AMD EPYC).", "pydefect, finite-size charge corrections, 15 runs: 2 to 3 s each on 4 vCPUs (AMD EPYC), summing to 34 s.", "Its runs, timed or not, include those on the perfect crystal, and any on an element, but not those behind its hull of competing phases."]}}